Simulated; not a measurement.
{"series": "Au_ad in monolayer WS₂", "what_changes": "the biaxial strain", "about": "These values are gathered from the members' own records, and the series may have further members that aren't given here. A pair of members is compared in the methods that have both. The methods disagree on it if two put it in opposite orders, each by more than any stated margin, and it's otherwise too close to tell if one is within that margin. Signs are counted likewise. A percentage is null where the mean size is within the margin. Agreement between methods doesn't show that they're right.", "quantities": [{"quantity": "the neutral defect's formation energy, with every element from its own phase, in eV", "methods_and_checks": ["Plane-wave DFT, of single defects or pairs in free-standing monolayers, in cells of 72 to 252 sites at Γ, with no spin–orbit coupling. Each charge's lowest shape and spin was searched for, and charged cells are corrected to a lone defect. HSE06, r²SCAN+rVV10 and rev-vdW-DF2 are relaxed on their own lattices. The screened hybrid, whose exact exchange follows the sheet's screening, is a single point on HSE06's structure. X_Y is X on a site of Y, v a vacancy, ad an adatom and i an interstitial. The levels missed their lab check, by about 15% of the gap against 12 that were measured on substrates, and ordered those no better than chance. HSE06's type of doping was right in 24 of 26 cases. No formation energy was checked against a measurement."], "members": [{"member": "-2%", "HSE06": 2.54, "r²SCAN+rVV10": 2.86, "rev-vdW-DF2": 2.55}, {"member": "0%", "HSE06": 2.54, "r²SCAN+rVV10": 2.85, "rev-vdW-DF2": 2.54}, {"member": "+2%", "HSE06": 2.53, "r²SCAN+rVV10": 2.85, "rev-vdW-DF2": 2.53}, {"member": "+4%", "HSE06": 2.51, "r²SCAN+rVV10": 2.84, "rev-vdW-DF2": 2.52}], "agreement": {"margin": 0.1, "all methods": {"on_each_member's_sign": {"agree": 4, "disagree": 0}, "on_each_pair's_order": {"agree": 0, "disagree": 0, "too_close_to_tell": 6}}, "r²SCAN+rVV10 against HSE06": {"on_each_member's_sign": {"agree": 4, "disagree": 0}, "on_each_pair's_order": {"agree": 0, "disagree": 0, "too_close_to_tell": 6}, "mean_difference": 0.32, "mean_absolute_difference_as_percent_of_the_mean_size": 12.6, "mean_absolute_difference_in_changes_between_members_as_percent_of_their_mean_size": null}, "rev-vdW-DF2 against HSE06": {"on_each_member's_sign": {"agree": 4, "disagree": 0}, "on_each_pair's_order": {"agree": 0, "disagree": 0, "too_close_to_tell": 6}, "mean_difference": 0.005, "mean_absolute_difference_as_percent_of_the_mean_size": 0.2, "mean_absolute_difference_in_changes_between_members_as_percent_of_their_mean_size": null}}}, {"quantity": "the (+1/0) level, in eV above the middle of each method's own gap", "methods_and_checks": ["Plane-wave DFT, of single defects or pairs in free-standing monolayers, in cells of 72 to 252 sites at Γ, with no spin–orbit coupling. Each charge's lowest shape and spin was searched for, and charged cells are corrected to a lone defect. HSE06, r²SCAN+rVV10 and rev-vdW-DF2 are relaxed on their own lattices. The screened hybrid, whose exact exchange follows the sheet's screening, is a single point on HSE06's structure. X_Y is X on a site of Y, v a vacancy, ad an adatom and i an interstitial. The levels missed their lab check, by about 15% of the gap against 12 that were measured on substrates, and ordered those no better than chance. HSE06's type of doping was right in 24 of 26 cases. No formation energy was checked against a measurement."], "members": [{"member": "-2%", "note": "HSE06's gap is 2.55 eV.", "HSE06": -0.88, "screened hybrid": -0.93, "r²SCAN+rVV10": -0.9, "rev-vdW-DF2": -0.88}, {"member": "0%", "note": "HSE06's gap is 2.36 eV.", "HSE06": -0.68, "screened hybrid": -0.73, "r²SCAN+rVV10": -0.72, "rev-vdW-DF2": -0.75}, {"member": "+2%", "note": "HSE06's gap is 1.87 eV.", "HSE06": -0.49, "screened hybrid": -0.55, "r²SCAN+rVV10": -0.56, "rev-vdW-DF2": -0.56}, {"member": "+4%", "note": "HSE06's gap is 1.38 eV.", "HSE06": -0.35, "screened hybrid": -0.41, "r²SCAN+rVV10": -0.42, "rev-vdW-DF2": -0.42}], "agreement": {"margin": 0.1, "all methods": {"on_each_member's_sign": {"agree": 4, "disagree": 0}, "on_each_pair's_order": {"agree": 6, "disagree": 0}}, "screened hybrid against HSE06": {"on_each_member's_sign": {"agree": 4, "disagree": 0}, "on_each_pair's_order": {"agree": 6, "disagree": 0}, "mean_difference": -0.055, "mean_absolute_difference_as_percent_of_the_mean_size": 9.2, "mean_absolute_difference_in_changes_between_members_as_percent_of_their_mean_size": 2.2}, "r²SCAN+rVV10 against HSE06": {"on_each_member's_sign": {"agree": 4, "disagree": 0}, "on_each_pair's_order": {"agree": 6, "disagree": 0}, "mean_difference": -0.05, "mean_absolute_difference_as_percent_of_the_mean_size": 8.3, "mean_absolute_difference_in_changes_between_members_as_percent_of_their_mean_size": 10.1}, "rev-vdW-DF2 against HSE06": {"on_each_member's_sign": {"agree": 4, "disagree": 0}, "on_each_pair's_order": {"agree": 6, "disagree": 0}, "mean_difference": -0.0525, "mean_absolute_difference_as_percent_of_the_mean_size": 8.8, "mean_absolute_difference_in_changes_between_members_as_percent_of_their_mean_size": 11.8}}}, {"quantity": "the (0/-1) level, in eV above the middle of each method's own gap", "methods_and_checks": ["Plane-wave DFT, of single defects or pairs in free-standing monolayers, in cells of 72 to 252 sites at Γ, with no spin–orbit coupling. Each charge's lowest shape and spin was searched for, and charged cells are corrected to a lone defect. HSE06, r²SCAN+rVV10 and rev-vdW-DF2 are relaxed on their own lattices. The screened hybrid, whose exact exchange follows the sheet's screening, is a single point on HSE06's structure. X_Y is X on a site of Y, v a vacancy, ad an adatom and i an interstitial. The levels missed their lab check, by about 15% of the gap against 12 that were measured on substrates, and ordered those no better than chance. HSE06's type of doping was right in 24 of 26 cases. No formation energy was checked against a measurement."], "members": [{"member": "-2%", "note": "HSE06's gap is 2.55 eV.", "HSE06": 0.95, "screened hybrid": 0.92, "r²SCAN+rVV10": 0.81, "rev-vdW-DF2": 0.6}, {"member": "0%", "note": "HSE06's gap is 2.36 eV.", "HSE06": 1.11, "screened hybrid": 1.07, "r²SCAN+rVV10": 0.95, "rev-vdW-DF2": 0.69}, {"member": "+2%", "note": "HSE06's gap is 1.87 eV. At the charge -1 the carrier is lower when spread over the cell in HSE06, where a higher state that holds it is counted.", "HSE06": 1.24, "screened hybrid": 1.18, "r²SCAN+rVV10": 1.03, "rev-vdW-DF2": 0.81}, {"member": "+4%", "note": "No such level was found in or near the gap."}], "agreement": {"margin": 0.1, "all methods": {"on_each_member's_sign": {"agree": 3, "disagree": 0}, "on_each_pair's_order": {"agree": 1, "disagree": 0, "too_close_to_tell": 2}}, "screened hybrid against HSE06": {"on_each_member's_sign": {"agree": 3, "disagree": 0}, "on_each_pair's_order": {"agree": 3, "disagree": 0}, "mean_difference": -0.0433, "mean_absolute_difference_as_percent_of_the_mean_size": 3.9, "mean_absolute_difference_in_changes_between_members_as_percent_of_their_mean_size": 10.3}, "r²SCAN+rVV10 against HSE06": {"on_each_member's_sign": {"agree": 3, "disagree": 0}, "on_each_pair's_order": {"agree": 2, "disagree": 0, "too_close_to_tell": 1}, "mean_difference": -0.17, "mean_absolute_difference_as_percent_of_the_mean_size": 15.5, "mean_absolute_difference_in_changes_between_members_as_percent_of_their_mean_size": 24.1}, "rev-vdW-DF2 against HSE06": {"on_each_member's_sign": {"agree": 3, "disagree": 0}, "on_each_pair's_order": {"agree": 2, "disagree": 0, "too_close_to_tell": 1}, "mean_difference": -0.4, "mean_absolute_difference_as_percent_of_the_mean_size": 36.4, "mean_absolute_difference_in_changes_between_members_as_percent_of_their_mean_size": 27.6}}}]}